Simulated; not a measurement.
{"formula": "CsSnSbF6", "space_group": "P3", "property": "Mössbauer parameters", "of": {"nucleus": "119Sn"}, "method": {"name": "r²SCAN", "program": "dft", "known_error": "In our tests its isomer shifts missed 27 measured ones by 0.12 mm/s on average, and its splittings were typically a quarter off, and too large for tin(II)."}, "notes": ["The parameters are for atoms at rest. Velocities are for the γ ray of 23.87 keV. The splitting has the sign of eQVzz, for the excited level's tabulated quadrupole moment Q of −132 mb (Stone, IAEA, INDC(NDS)-0833, 2021).", "The isomer shift is against CaSnO₃ or SnO₂, from the density at the nucleus by a straight line that is fitted to the measured shifts of 27 sites. How well it ranks similar crystals hasn't been tested.", "Spin–orbit coupling is left out, which can move the gradients at and beside Sn and Sb. In our tests it moved some heavy elements' by next to nothing, and Bi's in Bi₂Se₃ by over half.", "The remaining notes are on the crystal's structure and ground state.", "The gap of a halide in r²SCAN is typically 25 to 35% too narrow, by our tests."], "structure": {"cell": {"a": 6.679, "c": 4.792}, "sites": [["Cs", "1a", 0, 0, 0], ["Sn", "1b", "1/3", "2/3", 0.4701], ["Sb", "1c", "2/3", "1/3", 0.6379], ["F", "3d", 0.0747, 0.4389, 0.7385], ["F", "3d", 0.408, 0.2702, 0.3865]], "relaxed_in": "r²SCAN", "starting_structure": "a calculated one from the Alexandria database"}, "values": {"sites": {"Sn": {"isomer_shift_mm_per_s": 3.3, "quadrupole_splitting_mm_per_s": 2.09, "Vzz_1e21_V_per_m2": -25.2, "asymmetry": 0, "Vzz_axis": "along c"}}}, "ground_state": {"method": "r²SCAN", "program": "dft", "energy_above_hull_meV_per_atom": 29, "magnetic_order": "none"}, "notes_on_the_results": {"notes": ["By Löwdin's projections, Sn's valence shell holds 1.73 s and 1.12 p electrons, of which the p orbital along the axis of Vzz holds 0.54 electrons, and the two across it 0.29 each on average. These counts move charge from anions to cations, so they compare only between sites with like neighbours, and to about 0.03 electron. In our tests such counts followed large changes of a gradient, but not always those of about 10%. In a few test crystals an s electron was worth about +3.6 mm/s of shift, and a p electron −0.4."]}, "run_times": {"this_property": ["r²SCAN single point with electric field gradients (9 atoms, 243 k-points): 13 s on 4 vCPUs (Intel Xeon).", "r²SCAN single point (9 atoms, 243 k-points): 17 s on 4 vCPUs (Intel Xeon).", "Together these used 2.0 vCPU-minutes."]}}